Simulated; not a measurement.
{"formula": "V2Ni8B", "space_group": "Immm", "property": "relaxed structure and formation energy", "method": {"name": "r²SCAN", "program": "dft", "known_error": "On magnetic metals in our tests, it missed measured formation enthalpies by 0.08 eV per atom and volumes by 2% on average. Its competing phases and elements may have used any of our builds. Put on one zero, their energies agreed within 0.13 meV per atom in nine of ten, but about one magnetic run in fifty ended in another state."}, "notes": ["A learned potential took the relaxation's first steps, and DFT finished it. No distortion of lower symmetry was looked for, except any that an order of spins or orbitals brings, so the crystal may be unstable against one.", "The hull is built from a list of measured and predicted phases of these elements, in the same method. Most of those were relaxed by a learned potential and then loosely by DFT, which in a few left the potential's cell as it was.", "In our tests the cohesive energies of 22 transition metals missed by 0.4 eV per atom on average, and a compound carries its elements' errors in proportion.", "The states at the Fermi level are averaged over about 0.1 eV.", "A label such as Ni1 counts that element's sites, in the structure's order.", "The formation energy is relative to bcc V, ferromagnetic fcc Ni and α-rhombohedral B.", "Our list of phases has no other structure of this formula, so none was compared."], "caution": "Some of these results are doubtful; see the notes after them.", "values": {"formation_energy_eV_per_atom": -0.184, "energy_above_hull_meV_per_atom": 74, "cohesive_energy_eV_per_atom": 4.98, "band_gap_eV": 0.0, "states_at_fermi_level_per_eV_per_atom": 0.52, "unenhanced_sommerfeld_coefficient_mJ_per_K2_per_mol_of_atoms": 1.22, "density_g_per_cm3": 8.36, "volume_Å3_per_atom": 10.51, "magnetic_order": "ferromagnetic", "kind_of_order_is_decided_in_this_method": false, "net_moment_μB_per_formula_unit": 0.36, "dimensions_of_bonding": 3, "is_polar": false, "nearest_neighbours_Å": {"Ni–B": 1.93, "V–Ni": 2.46}, "neighbours": {"V": "12 Ni at 2.46 to 2.54 Å [anticuboctahedron]", "Ni1": "2 B at 2.35 Å, 8 Ni at 2.45 to 2.51 Å and 2 V at 2.54 Å", "Ni2": "4 V (2 at 2.46 and 2 at 2.48 Å) and 8 Ni (6 at 2.48 and 2 at 2.51 Å) [anticuboctahedron]", "Ni3": "1 B at 1.93 Å, 7 Ni (1 at 2.42, 5 at 2.48 and 1 at 2.53 Å) and 3 V (2 at 2.46 and 1 at 2.49 Å)", "B": "8 Ni (4 at 1.93 and 4 at 2.35 Å) [distorted BNi₈ cube]"}, "shortest_distances_of_other_pairs_Å": {"V–V": 3.48}, "lowest_mixture_of_other_formulas": [{"formula": "VNi3", "space_group": "I4/mmm", "share_of_atoms": 0.545, "formation_energy_eV_per_atom": -0.223, "structure_is_from": "the Materials Project"}, {"formula": "V3Ni20B6", "space_group": "Fm-3m", "share_of_atoms": 0.439, "formation_energy_eV_per_atom": -0.308, "structure_is_from": "the Materials Project"}, {"formula": "Ni", "share_of_atoms": 0.015}], "energy_above_that_mixture_meV_per_atom": 74}, "structure": {"cell": {"a": 4.018, "b": 4.951, "c": 11.624}, "sites": [["V", "4i", 0, 0, 0.1901], ["Ni", "4g", 0, 0.2523, 0], ["Ni", "4j", 0.5, 0, 0.3116], ["Ni", "8l", 0, 0.2553, 0.3746], ["B", "2c", 0.5, 0.5, 0]], "relaxed_in": "r²SCAN", "before_relaxation": {"source": "a calculated one from the Alexandria database", "space_group": "Immm", "cell": {"a": 4.061, "b": 5.005, "c": 11.748}, "sites": [["V", "4i", 0, 0, 0.19], ["Ni", "4g", 0, 0.2525, 0], ["Ni", "4j", 0.5, 0, 0.3112], ["Ni", "8l", 0, 0.2555, 0.3748], ["B", "2c", 0.5, 0.5, 0]]}}, "notes_on_the_results": {"notes": ["The magnetic order is undecided, since the lowest states are too close to rank with confidence. DFT often gives a metal weak moments that the real one lacks, so this one's may not be real."]}, "run_times": {"relaxation_and_ground_state": ["The learned potential PET-OMat, first guess at the structure, which DFT may not use (11 atoms): 8 s on 4 vCPUs (AMD EPYC).", "r²SCAN single point, 3 runs (11 atoms): from 17 s (432 k-points, light settings) to 57 s (864 k-points) on 4 vCPUs (Intel Xeon), summing to 99 s.", "r²SCAN single point, 14 runs (spin-polarised): from 15 s (11 atoms, 480 k-points, light settings) to 1.8 min (22 atoms, 240 k-points, light settings) on 16 vCPUs, summing to 11 min.", "r²SCAN relaxation (11 atoms, 320 k-points, spin-polarised, 6 steps): 23 s on 16 vCPUs (Intel Xeon).", "r²SCAN single point with band energies (11 atoms, 864 k-points, bands at 306 k-points, spin-polarised): 48 s on 16 vCPUs (Intel Xeon).", "Together these used 3.2 vCPU-hours."]}}